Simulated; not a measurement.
{"formula": "SnS", "space_group": "Cmcm", "property": "one free layer's structure and bands, and the energy to peel it off the crystal", "method": {"name": "r²SCAN+rVV10, with HSE06 for the gap that is marked so", "program": "dft", "known_error": "In our tests its exfoliation energies lay within the wide scatter of measurements for three crystals and 35% under the one measurement for a fourth, the gaps of 11 monolayers were on average a fifth narrower than tunnelling spectra give on a substrate (which itself narrows them), and the ionisation energies of three dichalcogenides were within 0.15 eV of the usual values on a substrate, so that with the narrow gaps their affinities came out 0.4 to 0.6 eV too large, while wide-gap BN's ionisation energy was 1.5 eV too small. Those tests were all without HSE06."}, "notes": ["X lies along the layer's a, and Y along its b.", "The layer's other figures leave out spin–orbit coupling.", "The layer was relaxed with about 14 Å of vacuum between its images, keeping its symmetry, and wasn't tested for distortions or unstable vibrations. Its cell is converged to about 0.3% by its stress, with any steps made between relaxations in fixed cells.", "The space group and the ground state are the bulk crystal's, as are the sizes of the errors in the later notes, though their warnings about the method hold for the layer too."], "caution": "Some of these results are doubtful; see the notes after them.", "structure": {"free_layer": {"layer_group_in_its_standard_setting": "pmmn", "cell": {"a": 3.715, "b": 5.698, "gamma": 90.0}, "columns": ["element", "x", "y", "height_Å"], "atoms": [["Sn", 0.75, 0.75, -1.146], ["Sn", 0.25, 0.25, 1.146], ["S", 0.75, 0.25, -0.633], ["S", 0.25, 0.75, 0.633]], "relaxed_in": "r²SCAN+rVV10"}, "bulk_crystal": {"cell": {"a": 3.718, "b": 11.406, "c": 5.657}, "sites": [["Sn", "4c", 0, 0.1469, 0.25], ["S", "4c", 0, 0.8035, 0.25]], "relaxed_in": "r²SCAN+rVV10", "starting_structure": "a calculated one from the Materials Project"}}, "values": {"exfoliation_energy_meV_per_Å2": 12.7, "exfoliation_energy_meV_per_atom": 67, "exfoliation_energy_from_a_better_stacking_meV_per_Å2": 24.0, "layer_band_gap_eV": 2.07, "layer_gap_is_direct": false, "layer_least_direct_gap_eV": 2.3, "layer_valence_top_at": "a point 0.3 of the way from Γ to X", "layer_conduction_bottom_at": "a point 0.7 of the way from Γ to X", "layer_band_gap_hse06_eV": 2.51, "layer_band_gap_with_spin_orbit_eV": 2.07, "layer_ionisation_energy_eV": 5.26, "layer_electron_affinity_eV": 3.18, "layer_magnetic_order": "none", "layer_thickness_between_outermost_nuclei_Å": 2.29, "layer_strain_when_freed_percent": {"least": -0.1, "greatest": 0.7}, "layer_spacing_in_the_crystal_Å": 5.7, "shortest_contact_between_layers_Å": 3.92}, "ground_state": {"method": "r²SCAN+rVV10", "program": "dft", "energy_above_hull_meV_per_atom": 111, "magnetic_order": "none"}, "notes_on_the_results": {"notes": ["By an estimate from runs of rigid layers, the crystal would gain 11.4 meV/Å² by sliding its layers to another stacking.", "Where the edges lie is less sure than the gap, since other valleys may come close.", "In HSE06, by the DFT code, at the same positions and without spin–orbit coupling, the layer's gap is 2.51 eV, indirect by 0.18 eV. The crystal's gap in HSE06 is 1.30 eV.", "In the DFT code's r²SCAN+rVV10, the layer's gap is 2.07 eV with spin–orbit coupling and 2.07 eV without.", "The shortest contact between the crystal's layers is Sn–S, which may be partly a chemical bond, unlike those in the van der Waals crystals of our tests.", "The remaining notes are on the crystal's structure and ground state.", "The crystal lies 111 meV per atom above another structure of this formula, a measured one (COD 8104281) in space group Pnma.", "At its size, the gap in r²SCAN+rVV10 is typically 20 to 40% too narrow, by our tests, and can be under half the real one."]}, "run_times": {"this_property": ["r²SCAN+rVV10 single point, 29 runs (4 atoms): from 6 s (54 k-points, cell with vacuum) to 25 s (378 k-points) on 4 vCPUs, summing to 8.9 min.", "r²SCAN+rVV10 relaxation in a fixed cell, 4 runs (4 atoms, 54 k-points, cell with vacuum): from 16 s to 18 s (both of those: 3 steps) on 4 vCPUs (AMD EPYC), summing to 67 s.", "r²SCAN+rVV10 single point with band energies, 6 runs (4 atoms, 24 k-points, cell with vacuum): from 9 s (bands at 22 k-points) to 37 s (bands at 58 k-points) on 4 vCPUs (Intel Xeon), summing to 97 s.", "HSE06 single point with band energies, 2 runs (4 atoms): 20 s (144 k-points, bands at 3 k-points) and 42 s (24 k-points, bands at 7 k-points) on 16 vCPUs (AMD EPYC).", "r²SCAN+rVV10+SOC single point with band energies (4 atoms, 18 k-points, bands at 14 k-points): 51 s on 4 vCPUs (Intel Xeon).", "Together these used 66 vCPU-minutes."]}}